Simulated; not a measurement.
{"formula": "Tl2CuInF6", "space_group": "Fm-3m", "property": "effective masses", "method": {"name": "r²SCAN without spin–orbit coupling or phonons, as the bare bands' conductivity masses, averaged over each edge's carriers at 300 K", "program": "The DFT code and BoltzTraP2 26.3.1"}, "notes": ["The distance to the next band is the least at one k-point, among the states within 0.1 eV of the edge.", "Spin–orbit coupling on its heavy atoms can change the masses markedly.", "The remaining notes are on the crystal's structure and ground state.", "r²SCAN puts Cu's and Ag's filled d levels too high, so such a compound's gap is typically 1 to 2 eV too narrow, and can close.", "With spin–orbit coupling a gap in r²SCAN is usually too narrow, so it needn't be nearer the real one than the gap without."], "caution": "Some of these results are doubtful; see the notes after them.", "values": {"electron_mass_mₑ": 0.79, "electron_density_of_states_mass_mₑ": 1.7, "effective_density_of_conduction_states_at_300_K_per_cm3": 5.7e+19, "conduction_bottom_at": "X", "distance_to_the_next_conduction_band_eV": 0.97, "hole_mass_mₑ": 6.0, "hole_density_of_states_mass_mₑ": 20, "effective_density_of_valence_states_at_300_K_per_cm3": 2.2e+21, "valence_top_at": "X", "distance_to_the_next_valence_band_eV": 0.0}, "structure": {"cell": {"a": 8.567}, "sites": [["Tl", "8c", 0.25, 0.25, 0.25], ["Cu", "4a", 0, 0, 0], ["In", "4b", 0.5, 0.5, 0.5], ["F", "24e", 0.255, 0, 0]], "relaxed_in": "r²SCAN", "starting_structure": "a calculated one from the Open Quantum Materials Database"}, "ground_state": {"method": "r²SCAN", "program": "dft", "energy_above_hull_meV_per_atom": 75, "magnetic_order": "none"}, "notes_on_the_results": {"notes": ["The gap of these bands, 0.99 eV, is well under HSE06's with spin–orbit coupling, 2.05, so their edges may be other states than the real ones, or have other shapes."], "on_the_method": {"known_error": "We have no test on bands as narrow as its holes', whose masses depend strongly on the functional, and whose real carriers often hop as small polarons."}}, "run_times": {"this_property": ["r²SCAN single point with band energies, 4 runs (10 atoms, 5×5×5 k-mesh): from 5 s (bands at 1 k-point) to 12 s (bands at 116 k-points) on 4 vCPUs (Intel Xeon), summing to 34 s.", "r²SCAN single point with band energies, 2 runs (10 atoms, 5×5×5 k-mesh, bands at 320 k-points): 11 to 14 s each on 16 vCPUs (Intel Xeon).", "BoltzTraP2, band interpolation and Boltzmann transport (10 atoms, 3 bands, 242 irreducible k-points): 5 s on 4 vCPUs (AMD EPYC).", "Together these used 9.3 vCPU-minutes."]}}